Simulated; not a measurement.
{"formula": "Cs2PaSI5", "space_group": "I4mm", "property": "refractive index and optical absorption", "method": {"name": "r²SCAN+rVV10 by independent particles, moved to HSE06's gap, without excitons, local fields, phonons or spin–orbit coupling", "program": "dft", "known_error": "In our tests on 54 crystals with direct gaps over 1.2 eV, it missed the refractive index measured below the gap by 3% on average, while Abbe numbers were about a quarter too high, and absorption near the edge was often only half the measured."}, "notes": ["If p, d or f levels of Pa and I form a band edge, spin–orbit coupling mixes them, which can brighten a weak or forbidden transition, though not one that parity forbids. r²SCAN+rVV10 misplaces the f levels of Pa, so the transitions from or to them are unreliable.", "The onsets share the error of HSE06's gap. In our three tests on gaps that end in an empty f level, HSE06 without spin–orbit coupling lay 0 to 1.1 eV above the measured optical gap.", "The remaining notes are on the crystal's structure and ground state.", "Few compounds of Pa have been made, so a missing competing phase is likelier than usual.", "Where empty 5f levels set the gap, that in r²SCAN+rVV10 can be far narrower than a hybrid functional's, and we haven't tested it against measurement.", "With spin–orbit coupling a gap in r²SCAN+rVV10 is usually too narrow, so it needn't be nearer the real one than the gap without."], "caution": "Some of these results are doubtful; see the notes after them.", "structure": {"cell": {"a": 8.274, "c": 11.433}, "sites": [["Cs", "4b", 0, 0.5, 0], ["Pa", "2a", 0, 0, 0.2323], ["S", "2a", 0, 0, 0.0234], ["I", "2a", 0, 0, 0.4973], ["I", "8c", 0.2437, 0.2437, 0.7511]], "relaxed_in": "r²SCAN+rVV10", "starting_structure": "a calculated one from the Alexandria database"}, "values": {"refractive_index_at_long_wavelengths": 2.02, "electronic_permittivity": 4.07, "refractive_index_at_589_nm": 2.12, "refractive_index_at_589_nm_by_polarisation": {"across c": 2.11, "along c": 2.14}, "birefringence_at_long_wavelengths": 0.035, "birefringence_at_589_nm": 0.034, "abbe_number": 12, "onset_of_direct_absorption_at_1_per_μm_eV": 3.11, "onset_above_band_gap_eV": 0.22, "onset_of_direct_absorption_at_10_per_μm_eV": 3.37, "direct_absorption_at_589_nm_per_μm": 0, "efficiency_of_an_ideal_solar_cell_0.5_μm_thick_by_direct_absorption_percent": 3.3}, "ground_state": {"method": "r²SCAN+rVV10", "program": "dft", "energy_above_hull_meV_per_atom": 12, "magnetic_order": "none"}, "notes_on_the_results": {"notes": ["Every transition is moved up by 1.08 eV, which makes the least direct gap 2.94 eV, as in HSE06. The band gap in HSE06 is 2.88 eV, and without phonons nothing is absorbed between the two.", "The transition across r²SCAN+rVV10's least direct gap, at Γ, is forbidden or nearly so: its Kane energy 2|p|²/m is under 0.01 eV. The first transition at that point whose mean Kane energy is 1 eV or more lies 2.31 eV higher.", "The polarisations' onsets lie close together: their spread, from where one reaches 1 per μm to where all do, is 0.02 eV.", "Up to 10 eV, the mean ε₂, smoothed by 0.1 eV, has peaks of 2.4 at 3.5 eV, 4.2 at 6.2 eV and 5.7 at 8.0 eV.", "Sunlight (AM1.5G) offers 2.5 mA/cm² above the band gap of 2.88 eV, of which a film 500 nm thick on a mirror, with no reflection at its front, absorbs 1.4 by direct transitions. With only the radiative loss of a perfect absorber with that gap, a film's efficiency would be 3.3%.", "Spin–orbit coupling, which is left out, narrows the least direct gap by 0.33 eV, and may move the onsets by as much. The Abbe number would be lower, with the edge so near to blue light. A solar cell's efficiency could be far from this one."]}, "run_times": {"this_property": ["HSE06 single point with band energies (9 atoms, 3×3×3 k-mesh, bands at 4 k-points): 2.1 min on 16 vCPUs (Intel Xeon).", "r²SCAN+rVV10 single point with independent-particle optics (9 atoms, 75 k-points, 138 bands, k·p interpolation between the k-points): 2.6 min on 4 vCPUs (Intel Xeon).", "r²SCAN+rVV10 single point with independent-particle optics (9 atoms, 75 k-points, 1 k-point for the optics, 33 empty bands): 40 s on 4 vCPUs (AMD EPYC).", "Together these used 46 vCPU-minutes."]}}